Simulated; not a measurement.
{"formula": "RuZn3", "space_group": "I4/mmm", "property": "phonon spectrum", "method": {"name": "harmonic phonons by finite displacements in r²SCAN", "program": "The DFT code for the forces and phonopy 4.13 for the interpolation, with our own scripts for the force constants and sums", "known_error": "In our tests on crystals that r²SCAN makes magnetic metals, the highest optical frequency at Γ, without any longitudinal shift, was typically 4% from the measured one and at worst 19% (12 crystals), but it gave a stable ferromagnet (hcp Co) a large imaginary mode in two programs."}, "notes": ["The force constants are from frozen waves at 10 distinct wavevectors, on a superlattice that is at least 10 Å across.", "The electrons are smeared by 0.15 eV, which weakens any anomaly that comes from the Fermi surface.", "The sums over the modes are given whether or not the crystal survives to each temperature, and leave out anharmonicity, thermal expansion, the electrons' part and the spins' part.", "The k-points can move a metal's low modes far: in our tests a denser mesh raised one by half in one metal, and made a large imaginary one real in another.", "The spectrum is that of this magnetic state, and weak moments that the real metal lacks could hide an instability.", "An instability that the Fermi surface causes between the calculated wavevectors could be missed, as could a weak one to a uniform strain.", "The Debye temperature is that of a Debye spectrum with the same mean frequency, and can lie far from the usual one, which rests on the sound waves.", "The dispersion's lines are in the reciprocal axes of the conventional cell, and run from Γ up to the wave that doubles the primitive cell. A point with * is interpolated, which is least sure for the lowest branches, and can make a real mode imaginary.", "Wavevectors q are in the reciprocal axes of the conventional cell.", "The remaining notes are on the crystal's structure and ground state.", "r²SCAN can give a metal moments that are too large, or that the real one lacks, and can choose the wrong order."], "caution": "The crystal's structure or ground state is in some doubt; see the notes after the results.", "structure": {"cell": {"a": 3.717, "c": 15.643}, "sites": [["Ru", "4e", 0, 0, 0.119], ["Zn", "4c", 0, 0.5, 0], ["Zn", "4d", 0, 0.5, 0.25], ["Zn", "4e", 0, 0, 0.3714]], "relaxed_in": "r²SCAN", "starting_structure": "a measured one from the Crystallography Open Database"}, "values": {"has_imaginary_modes": false, "highest_frequency_cm-1": 259, "optical_frequencies_at_gamma_cm-1": [102, 102, 111, 111, 143, 150, 150, 150, 156, 168, 169, 188, 188, 189, 189, 191, 223, 223, 232, 235, 235], "frequencies_at_zone_boundary_cm-1": {"q = (0, 0, 1)": [59, 59, 66, 66, 99, 101, 129, 129, 134, 145, 145, 153, 161, 172, 182, 182, 205, 205, 212, 212, 212, 234, 238, 238], "q = (1/2, 1/2, 0)": [90, 94, 97, 100, 100, 100, 104, 118, 124, 132, 134, 144, 147, 155, 155, 173, 208, 224, 224, 229, 234, 242, 249, 259], "q = (1/2, 0, 1/2)": [102, 107, 115, 115, 132, 134, 136, 139, 146, 150, 157, 159, 163, 168, 185, 187, 190, 193, 199, 208, 209, 212, 219, 219]}, "dispersion_cm-1": {"(ζ, 0, 0)": {"ζ = 0": [0, 0, 0, 102, 102, 111, 111, 143, 150, 150, 150, 156, 168, 169, 188, 188, 189, 189, 191, 223, 223, 232, 235, 235], "ζ = 1/4*": [66, 73, 100, 106, 110, 123, 125, 136, 145, 148, 156, 159, 163, 176, 177, 183, 190, 196, 200, 213, 220, 225, 226, 231], "ζ = 1/2": [102, 107, 113, 121, 125, 131, 139, 142, 147, 151, 153, 162, 162, 168, 185, 188, 190, 193, 199, 209, 209, 210, 219, 220], "ζ = 3/4*": [69, 70, 91, 96, 125, 129, 136, 141, 145, 147, 149, 154, 157, 170, 173, 177, 196, 202, 202, 213, 218, 226, 229, 230], "ζ = 1": [59, 59, 66, 66, 99, 101, 129, 129, 134, 145, 145, 153, 161, 172, 182, 182, 205, 205, 212, 212, 212, 234, 238, 238]}, "(ζ, ζ, 0)": {"ζ = 0": [0, 0, 0, 102, 102, 111, 111, 143, 150, 150, 150, 156, 168, 169, 188, 188, 189, 189, 191, 223, 223, 232, 235, 235], "ζ = 1/8*": [28, 48, 84, 103, 110, 113, 115, 141, 144, 150, 155, 159, 165, 173, 181, 187, 188, 190, 195, 219, 224, 228, 231, 236], "ζ = 1/4": [55, 88, 103, 107, 115, 128, 132, 138, 140, 148, 148, 156, 165, 167, 167, 177, 191, 197, 208, 214, 225, 228, 232, 242], "ζ = 3/8*": [78, 101, 102, 109, 113, 116, 117, 125, 128, 135, 137, 142, 143, 157, 160, 192, 197, 212, 220, 221, 232, 239, 241, 253], "ζ = 1/2": [90, 94, 97, 100, 100, 100, 104, 118, 124, 132, 134, 144, 147, 155, 155, 173, 208, 224, 224, 229, 234, 242, 249, 259]}, "(0, 0, ζ)": {"ζ = 0": [0, 0, 0, 102, 102, 111, 111, 143, 150, 150, 150, 156, 168, 169, 188, 188, 189, 189, 191, 223, 223, 232, 235, 235], "ζ = 1/4*": [17, 17, 26, 96, 96, 116, 116, 139, 150, 150, 151, 156, 161, 170, 185, 185, 193, 193, 196, 221, 221, 232, 236, 236], "ζ = 1/2": [33, 33, 52, 86, 86, 122, 122, 133, 142, 148, 148, 154, 159, 171, 183, 183, 197, 197, 204, 218, 218, 233, 237, 237], "ζ = 3/4*": [48, 48, 75, 75, 77, 120, 127, 127, 135, 146, 146, 153, 161, 171, 182, 182, 202, 202, 209, 214, 214, 234, 238, 238], "ζ = 1": [59, 59, 66, 66, 99, 101, 129, 129, 134, 145, 145, 153, 161, 172, 182, 182, 205, 205, 212, 212, 212, 234, 238, 238]}}, "density_of_states": {"bin_width_cm-1": 20, "percent_of_modes": [0, 0, 1, 2, 6, 12, 15, 16, 11, 11, 10, 14, 2]}, "mean_frequency_cm-1": 161, "mean_frequency_by_element_cm-1": {"Ru": 155, "Zn": 163}, "debye_temperature_of_the_mean_frequency_K": 309, "widest_gap_cm-1": 0, "zero_point_energy_meV_per_atom": 30.0, "vibrational_free_energy_meV_per_atom": {"50 K": 30, "100 K": 26, "200 K": 8, "298 K": -21, "600 K": -155, "1000 K": -391}, "vibrational_entropy_J_per_K_mol_atoms": {"50 K": 2.5, "100 K": 10.4, "200 K": 24.0, "298 K": 33.2, "600 K": 50.1, "1000 K": 62.8}, "isochoric_heat_capacity_J_per_K_mol_atoms": {"50 K": 6.5, "100 K": 16.2, "200 K": 22.2, "298 K": 23.6, "600 K": 24.6, "1000 K": 24.8}, "isochoric_specific_heat_at_298_K_J_per_g_K": 0.318, "mean_on_site_force_constant_N_per_m": {"Ru": 157, "Zn": 111}, "rms_displacement_along_one_axis_at_298_K_Å": {"Ru": 0.07, "Zn": 0.08}, "rms_displacement_along_one_axis_at_0_K_Å": {"Ru": 0.035, "Zn": 0.042}, "rms_displacement_by_axis_at_298_K_Å": {"Ru": {"c": 0.067, "perpendicular to c": 0.071}, "Zn": {"c": 0.08, "perpendicular to c": 0.079}}}, "ground_state": {"method": "r²SCAN", "program": "dft", "energy_above_hull_meV_per_atom": 0, "magnetic_order": "antiferromagnetic"}, "notes_on_the_results": {"notes": ["The zone's boundary is listed only where a wave doubles the cell. The softest mode there has 64% of its kinetic energy on Zn and 36% on Ru, and moves the atoms mostly perpendicular to c. Zn moves furthest.", "The spectrum has no gap wider than 6 cm⁻¹.", "The forces are those of its calculated antiferromagnetic order at 0 K.", "The remaining notes are on the crystal's structure and ground state.", "Learned potentials relaxed some other structures of this formula and put them higher, and DFT didn't calculate them, so one may still be lower.", "The ground state leaves out spin–orbit coupling, which is strong on Ru, and can change or remove the moments, and with them the order and any gap."]}, "run_times": {"this_property": ["r²SCAN single point (8 atoms, 1,024 k-points, spin-polarised): 65 s on 4 vCPUs (AMD EPYC).", "r²SCAN single point, 50 runs (spin-polarised): from 42 s (8 atoms, 1,024 k-points) to 8.6 min (32 atoms, 256 k-points) on 16 vCPUs (AMD EPYC), summing to 3.1 h.", "phonopy, phonon spectrum and thermal properties from given force constants (8 atoms): 2 s on 4 vCPUs (AMD EPYC).", "phonopy, phonon density of states from given force constants (8 atoms): 2 s on 4 vCPUs (AMD EPYC).", "phonopy, phonon dispersion from given force constants (8 atoms): 2 s on 4 vCPUs (AMD EPYC).", "Together these used 49 vCPU-hours."]}}